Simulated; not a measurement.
{"material": "Pd₂Si on CdSe(10-10)", "family": "semiconductors under one contact", "design": {"semiconductor": "CdSe", "face": "(10-10)", "contact": "Pd2Si"}, "name": "Pd₂Si on CdSe(10-10)", "semiconductor": "CdSe", "semiconductor_face": "(10-10)", "contact": "Pd2Si", "contact_structure": "Fe₂P type", "contact_space_group": "P-62m", "spin": "none, so any magnetic order is left out", "terminating_element": null, "segregated_element": null, "method": "Periodic cells of alternating semiconductor and contact, each with two interfaces and its own orientation of the contact, which takes the strain. The learned potential PET-MAD chose each cell's endings and arrangement. Our DFT code then relaxed all but the semiconductor's middle in r²SCAN (PAW, 480 eV). A barrier joins r²SCAN's Fermi level to the bulk's HSE06 band edges through the electrostatic potential in that middle, with spin–orbit coupling in the valence edge. It and the interface energy are means of the cell's two interfaces. The interface energy is against the bulk semiconductor and the strained contact, whose strain energy is the learned potential's, at the chemical potentials given, which are in the middle of any range that is left free, and against the pure element for any added atoms. That with no reservoir has each cell at the potentials that favour it least, of those that the two crystals allow. A relaxation has settled once its forces are under 0.12 eV/Å and the next step promises under 0.03 eV, or once they are under 0.35 eV/Å and two steps have gained under 0.03 eV.", "check_against_measurements": {"summary": "The calculated electron barriers were compared with 84 published values, for cleanly laid metals and a few silicides on 16 semiconductors, and their difference between two semiconductors under one contact was 0.42 eV off (root mean square), or 0.38 eV without two partly finished cases. Diamond, SiC, GaN and ZnO were then set aside, as their barriers had been 0.6 to 1.2 eV off in separate checks of changing the contact, and on the other eleven it was 0.30 eV off, against 0.58 eV for predicting none, with barriers that were 0.16 eV too low on average, and nearly 0.4 eV on ZnS, ZnTe and CdTe. The difference between two contacts on one III–V crystal was worse than predicting none, and so was that between two nitrides or other such compounds on Si or Ge. On Ge, counting a later comparison, six of the seven contacts that were calculated under 0.35 eV measure 0.49 to 0.60. The ordered alloys, InAs, GaSb, AlSb, AlP, BP, BAs, BeTe, CdSe, the polar faces of CdS, compound contacts on any of these but Si and Ge, hole barriers, interface energies and the effect of changing the face are unchecked.", "properties": {"electron barrier": {"bar": "missed, with an error in a change of 0.42 eV, against a bar of 0.40 and 1.50 for predicting no change, once two partly finished cases are counted", "least_change_taken_as_resolved": "0.45 eV"}}, "failed": {"a barrier's change between two contacts on one III–V crystal": "an error in a change of 0.22 eV, against a bar of 0.40 and 0.17 for predicting no change", "a barrier's change between two nitrides or other such compounds on Si or Ge": "an error in a change of 0.36 eV, against a bar of 0.40 and 0.26 for predicting no change"}}, "notes": ["every interface is clean and at 0 K; the search lets the outer 3 to 4 Å of each crystal mix, which for a reactive metal can take up most or all of the contact, as that may be only 11 Å thick", "the search is short and can miss the lowest arrangement, and the barriers have no image lowering or band bending", "the k-mesh is shifted to leave out the zone's centre, so states at a band's very edge aren't sampled; a negative barrier means that the Fermi level lies in the band, and its size is rough", "VASP supplied the band edges' small steps from the k-mesh to the true extrema, and the spin–orbit shift"], "caution": "Some of these results are doubtful; see the notes after them.", "electron_barrier_eV": 0.25, "hole_barrier_eV": 1.17, "hse06_band_gap_eV": 1.41, "interface_energy_J_per_m2": 1.0, "interface_energy_with_no_reservoir_J_per_m2": 1.38, "values_are": "means over the cells", "cells_without_a_result": 0, "barrier_standard_error_eV": 0.08, "barrier_standard_error_is": "from the 0.14 eV by which such a contact's cells usually scatter", "chemical_potentials_against_the_elements_eV": {"Cd": -0.76, "Se": -0.76, "Pd": -0.52, "Si": -1.04}, "cells": [{"contact_face": "(10-10)", "contact_strains_percent": [1.2, 0.7], "area_angstrom2": 92.4, "formula": "Cd42Pd64Se41Si28", "electron_barrier_eV": 0.38, "hole_barrier_eV": 1.04, "interface_energy_J_per_m2": 1.08, "rough_electron_barriers_at_the_semiconductors_upper_and_lower_faces_from_the_field_in_its_middle_eV": [0.47, 0.29], "depth_of_the_deepest_atom_whose_bonding_differs_from_the_bulks_angstrom": 3.7, "k_mesh": [4, 2, 1], "largest_force_eV_per_angstrom": 0.066, "relaxation_settled": true, "thickest_mixed_layer_angstrom": 0.0, "contact_atoms": 92, "contact_atoms_over_3.6_angstrom_from_the_semiconductors": 63, "structure_from_the_learned_potential": {"lattice_angstrom": [[0.0, 7.089, 0.0], [-13.038, 0.0, 0.0], [2.064, 0.5, 39.928]], "species": ["Pd", "Pd", "Pd", "Pd", "Pd", "Pd", "Pd", "Pd", "Si", "Si", "Si", "Pd", "Pd", "Pd", "Si", "Pd", "Pd", "Pd", "Pd", "Pd", "Se", "Cd", "Cd", "Cd", "Se", "Cd", "Se", "Cd", "Se", "Cd", "Se", "Se", "Se", "Cd", "Se", "Cd", "Cd", "Cd", "Se", "Cd", "Se", "Cd", "Se", "Cd", "Se", "Cd", "Se", "Cd", "Se", "Cd", "Se", "Cd", "Se", "Cd", "Se", "Cd", "Se", "Cd", "Se", "Cd", "Se", "Cd", "Se", "Cd", "Se", "Cd", "Se", "Cd", "Se", "Cd", "Se", "Cd", "Se", "Cd", "Se", "Cd", "Se", "Cd", "Se", "Cd", "Se", "Cd", "Se", "Cd", "Se", "Cd", "Cd", "Se", "Cd", "Se", "Se", "Se", "Cd", "Se", "Cd", "Se", "Se", "Se", "Cd", "Cd", "Se", "Cd", "Cd", "Pd", "Pd", "Pd", "Pd", "Si", "Pd", "Pd", "Pd", "Si", "Pd", "Si", "Si", "Pd", "Pd", "Pd", "Pd", "Pd", "Pd", "Pd", "Pd", "Si", "Si", "Si", "Si", "Pd", "Pd", "Pd", "Pd", "Pd", "Pd", "Pd", "Pd", "Si", "Si", "Si", "Si", "Pd", "Pd", "Pd", "Pd", "Si", "Si", "Si", "Si", "Pd", "Pd", "Pd", "Pd", "Pd", "Pd", "Pd", "Pd", "Pd", "Pd", "Pd", "Pd", "Si", "Si", "Si", "Si", "Pd", "Pd", "Pd", "Pd", "Pd", "Pd", "Pd", "Pd", "Si", "Si", "Si", "Si"], "cartesian_positions_angstrom": [[-2.726, 0.752, -15.856], [-2.718, 4.291, -15.844], [-9.239, 4.372, -15.824], [-9.26, 0.646, -15.82], [-7.465, 2.485, -14.745], [-0.896, 6.073, -14.632], [-7.442, 6.084, -14.485], [-0.878, 2.506, -14.658], [-10.034, 2.506, -14.425], [-3.525, 6.088, -14.346], [-3.521, 2.518, -14.364], [-11.713, 0.754, -14.328], [-5.207, 0.775, -14.227], [-11.721, 4.254, -14.184], [-10.043, 6.058, -14.188], [-5.198, 4.274, -14.129], [-2.586, 0.777, -13.047], [-2.596, 4.276, -13.013], [-9.129, 4.18, -12.998], [-9.219, 0.855, -12.902], [-0.154, 4.375, -12.053], [-0.028, 0.034, -12.014], [-6.932, 2.85, -12.08], [-4.658, 6.976, -11.501], [-4.661, 4.288, -11.411], [-7.95, 5.815, -11.368], [-10.844, 0.889, -10.86], [-10.626, 3.576, -10.846], [-2.196, 0.757, -10.49], [-2.266, 3.379, -10.38], [-6.788, 0.817, -10.36], [-6.572, 4.383, -8.36], [-10.829, 4.402, -8.299], [-10.779, 7.063, -8.318], [-2.163, 4.36, -7.982], [-2.136, 6.991, -7.909], [-6.546, 6.931, -7.814], [-8.631, 3.61, -6.936], [-8.757, 0.92, -6.867], [-4.529, 3.608, -6.916], [-4.337, 0.917, -6.866], [-12.919, 3.516, -6.887], [-12.928, 0.849, -6.931], [-4.346, 7.088, -4.391], [-4.346, 4.424, -4.391], [-13.038, 7.088, -4.391], [-13.038, 4.424, -4.391], [-8.692, 7.088, -4.391], [-8.692, 4.424, -4.391], [-6.519, 3.544, -3.136], [-6.519, 0.879, -3.136], [-2.173, 3.544, -3.136], [-2.173, 0.879, -3.136], [-10.865, 3.544, -3.136], [-10.865, 0.879, -3.136], [-2.173, 7.088, -0.627], [-2.173, 4.424, -0.627], [-10.865, 7.088, -0.627], [-10.865, 4.424, -0.627], [-6.519, 7.088, -0.627], [-6.519, 4.424, -0.627], [-4.346, 3.544, 0.627], [-4.346, 0.879, 0.627], [-13.038, 3.544, 0.627], [-13.038, 0.879, 0.627], [-8.692, 3.544, 0.627], [-8.692, 0.879, 0.627], [-13.038, 7.088, 3.136], [-13.038, 4.424, 3.136], [-8.692, 7.088, 3.136], [-8.692, 4.424, 3.136], [-4.346, 7.088, 3.136], [-4.346, 4.424, 3.136], [-2.173, 3.544, 4.391], [-2.173, 0.879, 4.391], [-10.865, 3.544, 4.391], [-10.865, 0.879, 4.391], [-6.519, 3.544, 4.391], [-6.519, 0.879, 4.391], [-10.845, 7.051, 6.863], [-10.817, 4.385, 6.944], [-6.456, 7.141, 6.946], [-6.561, 4.439, 6.9], [-2.259, 7.131, 6.902], [-2.135, 4.445, 6.875], [-4.338, 3.379, 7.89], [0.007, 3.456, 8.041], [-13.022, 0.82, 8.116], [-8.651, 3.487, 8.239], [-4.326, 0.82, 8.247], [-8.748, 0.83, 8.195], [-4.344, 4.569, 10.356], [-0.073, 6.938, 10.546], [-12.951, 4.311, 10.663], [-8.874, 6.954, 10.706], [-8.697, 4.285, 10.903], [-6.289, 0.538, 10.927], [-2.401, 0.908, 11.412], [-6.114, 3.082, 11.461], [-2.43, 3.536, 11.729], [-11.004, 0.664, 12.238], [-10.885, 3.446, 12.281], [-4.386, 6.383, 12.397], [-7.232, 5.032, 13.064], [-0.54, 1.212, 13.15], [-0.423, 4.745, 13.197], [-7.063, 1.064, 13.205], [-7.881, 3.054, 14.335], [-9.654, 1.376, 14.408], [-3.104, 4.772, 14.366], [-3.133, 1.247, 14.325], [-1.445, 6.534, 14.456], [-9.671, 4.716, 14.488], [-1.395, 3.022, 14.542], [-8.067, 6.589, 14.636], [-11.78, 6.582, 14.738], [-5.38, 3.081, 14.629], [-11.914, 3.016, 14.909], [-5.372, 6.527, 14.93], [-7.197, 4.736, 15.986], [-7.163, 1.331, 15.973], [-0.659, 1.175, 15.997], [-0.636, 4.867, 16.013], [-4.679, 1.338, 16.231], [-11.221, 1.235, 16.361], [-4.695, 4.705, 16.294], [-11.223, 4.826, 16.34], [-9.304, 6.593, 16.714], [-2.841, 6.566, 16.621], [-9.303, 2.988, 16.712], [-2.76, 3.011, 16.63], [-6.091, 6.563, 17.866], [-12.477, 6.577, 17.876], [-5.978, 3.026, 17.858], [-12.589, 3.003, 17.876], [-7.996, 1.32, 18.213], [-1.51, 1.214, 18.215], [-8.008, 4.723, 18.215], [-1.505, 4.846, 18.207], [-10.393, 1.275, 18.622], [-3.896, 1.248, 18.549], [-10.398, 4.755, 18.587], [-3.883, 4.791, 18.561], [-11.259, 6.56, 20.044], [-4.759, 6.564, 20.013], [-11.285, 3.015, 20.066], [-4.729, 3.015, 20.071], [-8.669, 6.559, 20.004], [-2.194, 6.564, 20.032], [-8.684, 3.013, 20.114], [-2.183, 3.015, 20.055], [-6.451, 1.266, 20.046], [-12.994, 1.234, 20.056], [-6.454, 4.766, 20.046], [-12.997, 4.798, 20.041], [-10.395, 1.218, 21.53], [-3.882, 1.233, 21.533], [-10.402, 4.805, 21.492], [-3.905, 4.8, 21.524], [-8.008, 1.202, 21.882], [-1.509, 1.264, 21.877], [-8.009, 4.849, 21.876], [-1.518, 4.789, 21.87], [-12.543, 6.551, 22.229], [-6.015, 6.564, 22.196], [-12.524, 3.026, 22.221], [-6.047, 3.004, 22.261], [-9.356, 6.508, 23.454], [-2.817, 6.531, 23.48], [-9.265, 3.051, 23.382], [-2.832, 3.049, 23.456], [-11.232, 1.241, 23.766], [-4.716, 1.158, 23.796], [-11.217, 4.783, 23.764], [-4.699, 4.86, 23.848]]}, "structure_relaxed_in_r2scan": {"lattice_angstrom": [[0.0, 7.089, 0.0], [-13.038, 0.0, 0.0], [2.067, 0.507, 39.957]], "species": ["Pd", "Pd", "Pd", "Pd", "Pd", "Pd", "Pd", "Pd", "Si", "Si", "Si", "Pd", "Pd", "Pd", "Si", "Pd", "Pd", "Pd", "Pd", "Pd", "Se", "Cd", "Cd", "Cd", "Se", "Cd", "Se", "Cd", "Se", "Cd", "Se", "Se", "Se", "Cd", "Se", "Cd", "Cd", "Cd", "Se", "Cd", "Se", "Cd", "Se", "Cd", "Se", "Cd", "Se", "Cd", "Se", "Cd", "Se", "Cd", "Se", "Cd", "Se", "Cd", "Se", "Cd", "Se", "Cd", "Se", "Cd", "Se", "Cd", "Se", "Cd", "Se", "Cd", "Se", "Cd", "Se", "Cd", "Se", "Cd", "Se", "Cd", "Se", "Cd", "Se", "Cd", "Se", "Cd", "Se", "Cd", "Se", "Cd", "Cd", "Se", "Cd", "Se", "Se", "Se", "Cd", "Se", "Cd", "Se", "Se", "Se", "Cd", "Cd", "Se", "Cd", "Cd", "Pd", "Pd", "Pd", "Pd", "Si", "Pd", "Pd", "Pd", "Si", "Pd", "Si", "Si", "Pd", "Pd", "Pd", "Pd", "Pd", "Pd", "Pd", "Pd", "Si", "Si", "Si", "Si", "Pd", "Pd", "Pd", "Pd", "Pd", "Pd", "Pd", "Pd", "Si", "Si", "Si", "Si", "Pd", "Pd", "Pd", "Pd", "Si", "Si", "Si", "Si", "Pd", "Pd", "Pd", "Pd", "Pd", "Pd", "Pd", "Pd", "Pd", "Pd", "Pd", "Pd", "Si", "Si", "Si", "Si", "Pd", "Pd", "Pd", "Pd", "Pd", "Pd", "Pd", "Pd", "Si", "Si", "Si", "Si"], "cartesian_positions_angstrom": [[-2.733, 0.754, -15.866], [-2.707, 4.28, -15.86], [-9.224, 4.359, -15.835], [-9.267, 0.652, -15.813], [-7.433, 2.475, -14.768], [-0.883, 6.073, -14.661], [-7.418, 6.093, -14.539], [-0.87, 2.492, -14.659], [-9.999, 2.506, -14.447], [-3.522, 6.074, -14.393], [-3.538, 2.516, -14.389], [-11.717, 0.766, -14.351], [-5.195, 0.747, -14.247], [-11.69, 4.239, -14.214], [-10.029, 6.04, -14.241], [-5.202, 4.284, -14.158], [-2.562, 0.761, -13.05], [-2.565, 4.28, -13.006], [-9.092, 4.176, -13.004], [-9.281, 0.818, -12.9], [-0.123, 4.367, -12.047], [-0.018, 0.046, -12.043], [-6.885, 2.876, -12.096], [-4.632, 6.974, -11.526], [-4.609, 4.303, -11.387], [-8.009, 5.826, -11.291], [-10.847, 0.908, -10.831], [-10.608, 3.617, -10.856], [-2.165, 0.761, -10.47], [-2.22, 3.387, -10.389], [-6.742, 0.838, -10.359], [-6.575, 4.392, -8.34], [-10.834, 4.4, -8.284], [-10.8, 7.057, -8.296], [-2.163, 4.363, -7.983], [-2.138, 6.995, -7.923], [-6.541, 6.945, -7.819], [-8.634, 3.607, -6.934], [-8.762, 0.92, -6.867], [-4.525, 3.601, -6.919], [-4.332, 0.919, -6.858], [-12.925, 3.518, -6.888], [-12.935, 0.852, -6.921], [-4.346, 7.088, -4.391], [-4.346, 4.424, -4.391], [-13.038, 7.088, -4.391], [-13.038, 4.424, -4.391], [-8.692, 7.088, -4.391], [-8.692, 4.424, -4.391], [-6.519, 3.544, -3.136], [-6.519, 0.879, -3.136], [-2.173, 3.544, -3.136], [-2.173, 0.879, -3.136], [-10.865, 3.544, -3.136], [-10.865, 0.879, -3.136], [-2.173, 7.088, -0.627], [-2.173, 4.424, -0.627], [-10.865, 7.088, -0.627], [-10.865, 4.424, -0.627], [-6.519, 7.088, -0.627], [-6.519, 4.424, -0.627], [-4.346, 3.544, 0.627], [-4.346, 0.879, 0.627], [-13.038, 3.544, 0.627], [-13.038, 0.879, 0.627], [-8.692, 3.544, 0.627], [-8.692, 0.879, 0.627], [-13.038, 7.088, 3.136], [-13.038, 4.424, 3.136], [-8.692, 7.088, 3.136], [-8.692, 4.424, 3.136], [-4.346, 7.088, 3.136], [-4.346, 4.424, 3.136], [-2.173, 3.544, 4.391], [-2.173, 0.879, 4.391], [-10.865, 3.544, 4.391], [-10.865, 0.879, 4.391], [-6.519, 3.544, 4.391], [-6.519, 0.879, 4.391], [-10.84, 7.042, 6.862], [-10.81, 4.378, 6.94], [-6.464, 7.137, 6.945], [-6.562, 4.44, 6.898], [-2.245, 7.118, 6.899], [-2.116, 4.439, 6.87], [-4.328, 3.378, 7.869], [0.016, 3.444, 8.058], [-13.014, 0.807, 8.111], [-8.646, 3.472, 8.234], [-4.321, 0.82, 8.212], [-8.744, 0.818, 8.196], [-4.301, 4.574, 10.326], [-0.061, 6.921, 10.554], [-12.903, 4.287, 10.652], [-8.862, 6.947, 10.726], [-8.669, 4.267, 10.888], [-6.264, 0.558, 10.901], [-2.396, 0.908, 11.34], [-6.026, 3.094, 11.541], [-2.41, 3.523, 11.748], [-10.99, 0.672, 12.193], [-10.851, 3.457, 12.317], [-4.36, 6.395, 12.372], [-7.287, 4.997, 13.054], [-0.544, 1.158, 13.123], [-0.436, 4.784, 13.169], [-7.073, 1.065, 13.17], [-7.902, 3.032, 14.419], [-9.652, 1.345, 14.412], [-3.122, 4.737, 14.351], [-3.144, 1.282, 14.336], [-1.503, 6.536, 14.48], [-9.68, 4.731, 14.515], [-1.392, 3.017, 14.55], [-8.07, 6.59, 14.644], [-11.803, 6.564, 14.738], [-5.394, 3.056, 14.658], [-11.921, 3.033, 14.917], [-5.365, 6.529, 14.906], [-7.203, 4.764, 15.962], [-7.155, 1.298, 15.984], [-0.666, 1.18, 15.989], [-0.67, 4.868, 16.012], [-4.676, 1.324, 16.244], [-11.22, 1.223, 16.352], [-4.698, 4.714, 16.306], [-11.246, 4.842, 16.345], [-9.283, 6.602, 16.727], [-2.855, 6.572, 16.613], [-9.267, 2.969, 16.71], [-2.758, 3.013, 16.642], [-6.083, 6.542, 17.861], [-12.5, 6.579, 17.874], [-5.995, 3.046, 17.838], [-12.599, 3.002, 17.869], [-8.003, 1.295, 18.228], [-1.512, 1.218, 18.22], [-8.008, 4.733, 18.223], [-1.51, 4.828, 18.225], [-10.415, 1.272, 18.619], [-3.907, 1.251, 18.554], [-10.405, 4.759, 18.576], [-3.889, 4.788, 18.578], [-11.255, 6.562, 20.047], [-4.774, 6.564, 20.022], [-11.282, 3.016, 20.071], [-4.749, 3.017, 20.07], [-8.696, 6.56, 20.022], [-2.194, 6.564, 20.017], [-8.702, 3.015, 20.102], [-2.19, 3.015, 20.067], [-6.453, 1.269, 20.042], [-12.986, 1.242, 20.055], [-6.46, 4.767, 20.055], [-12.987, 4.794, 20.046], [-10.395, 1.233, 21.545], [-3.872, 1.23, 21.518], [-10.416, 4.797, 21.5], [-3.906, 4.802, 21.523], [-7.998, 1.21, 21.89], [-1.498, 1.254, 21.876], [-8.005, 4.839, 21.888], [-1.513, 4.784, 21.871], [-12.548, 6.556, 22.234], [-6.026, 6.584, 22.208], [-12.543, 3.027, 22.233], [-6.031, 2.987, 22.274], [-9.341, 6.499, 23.466], [-2.807, 6.526, 23.474], [-9.216, 3.062, 23.383], [-2.82, 3.06, 23.463], [-11.221, 1.248, 23.782], [-4.714, 1.165, 23.772], [-11.19, 4.769, 23.78], [-4.687, 4.856, 23.849]]}}, {"contact_face": "(10-10)", "contact_strains_percent": [6.6, -4.3], "area_angstrom2": 92.4, "formula": "Cd42Pd64Se42Si28", "electron_barrier_eV": 0.22, "hole_barrier_eV": 1.2, "interface_energy_J_per_m2": 0.96, "k_mesh": [4, 2, 1], "largest_force_eV_per_angstrom": 0.064, "relaxation_settled": true, "thickest_mixed_layer_angstrom": 0.0, "contact_atoms": 92, "contact_atoms_over_3.6_angstrom_from_the_semiconductors": 64, "structure_from_the_learned_potential": {"lattice_angstrom": [[0.0, 7.089, 0.0], [-13.038, 0.0, 0.0], [4.372, -0.022, 40.404]], "species": ["Pd", "Pd", "Pd", "Pd", "Pd", "Pd", "Pd", "Pd", "Si", "Si", "Si", "Si", "Pd", "Pd", "Pd", "Pd", "Pd", "Pd", "Pd", "Pd", "Cd", "Cd", "Se", "Cd", "Se", "Se", "Se", "Se", "Se", "Cd", "Cd", "Cd", "Cd", "Cd", "Cd", "Se", "Se", "Se", "Cd", "Se", "Cd", "Se", "Cd", "Se", "Cd", "Se", "Cd", "Se", "Cd", "Se", "Cd", "Se", "Cd", "Se", "Cd", "Se", "Cd", "Se", "Cd", "Se", "Cd", "Se", "Cd", "Se", "Cd", "Se", "Cd", "Se", "Cd", "Se", "Cd", "Se", "Cd", "Se", "Cd", "Se", "Cd", "Se", "Cd", "Se", "Cd", "Se", "Cd", "Se", "Cd", "Se", "Se", "Se", "Cd", "Se", "Cd", "Cd", "Cd", "Cd", "Cd", "Se", "Se", "Se", "Se", "Cd", "Se", "Se", "Cd", "Cd", "Pd", "Pd", "Pd", "Pd", "Pd", "Pd", "Pd", "Pd", "Si", "Si", "Si", "Si", "Pd", "Pd", "Pd", "Pd", "Pd", "Pd", "Pd", "Pd", "Si", "Si", "Si", "Si", "Pd", "Pd", "Pd", "Pd", "Pd", "Pd", "Pd", "Pd", "Si", "Si", "Si", "Si", "Pd", "Pd", "Pd", "Pd", "Pd", "Pd", "Pd", "Pd", "Si", "Si", "Si", "Si", "Pd", "Pd", "Pd", "Pd", "Pd", "Pd", "Pd", "Pd", "Si", "Si", "Si", "Si", "Pd", "Pd", "Pd", "Pd", "Pd", "Pd", "Pd", "Pd", "Si", "Si", "Si", "Si"], "cartesian_positions_angstrom": [[-5.22, 5.629, -16.162], [-11.699, 2.127, -16.132], [-8.456, 3.877, -16.139], [-1.908, 0.352, -16.094], [-4.49, 0.939, -15.128], [-10.992, 4.515, -15.021], [-1.206, 2.769, -15.01], [-7.757, 6.294, -15.039], [-3.192, 5.924, -14.619], [-12.972, 0.661, -14.62], [-6.46, 4.171, -14.634], [-9.665, 2.388, -14.585], [-10.482, 0.145, -14.535], [-7.18, 1.854, -14.519], [-3.991, 3.624, -14.452], [-0.664, 5.447, -14.439], [-8.523, 4.095, -13.399], [-5.287, 5.935, -13.376], [-2.151, 0.539, -13.338], [-11.818, 2.328, -13.295], [-8.518, 0.213, -12.482], [-4.627, 1.53, -12.44], [-0.036, 4.325, -12.122], [-12.916, 7.044, -11.76], [-4.355, 4.203, -11.743], [-8.742, 4.917, -11.11], [-10.709, 0.903, -10.773], [-6.557, 0.853, -10.748], [-2.224, 0.833, -10.733], [-10.909, 3.533, -10.616], [-2.043, 3.491, -10.598], [-6.635, 3.484, -10.488], [-6.515, -0.027, -8.209], [-10.824, -0.006, -8.213], [-2.181, -0.049, -8.154], [-2.157, 4.393, -8.134], [-10.946, 4.418, -8.108], [-6.497, 4.417, -8.013], [-8.739, 3.544, -6.896], [-8.681, 0.878, -6.923], [-4.318, 3.503, -6.866], [-4.344, 0.85, -6.927], [-13.061, 3.49, -6.85], [-13.027, 0.839, -6.943], [-4.346, 7.088, -4.391], [-4.346, 4.424, -4.391], [-13.038, 7.088, -4.391], [-13.038, 4.424, -4.391], [-8.692, 7.088, -4.391], [-8.692, 4.424, -4.391], [-6.519, 3.544, -3.136], [-6.519, 0.879, -3.136], [-2.173, 3.544, -3.136], [-2.173, 0.879, -3.136], [-10.865, 3.544, -3.136], [-10.865, 0.879, -3.136], [-2.173, 7.088, -0.627], [-2.173, 4.424, -0.627], [-10.865, 7.088, -0.627], [-10.865, 4.424, -0.627], [-6.519, 7.088, -0.627], [-6.519, 4.424, -0.627], [-4.346, 3.544, 0.627], [-4.346, 0.879, 0.627], [-13.038, 3.544, 0.627], [-13.038, 0.879, 0.627], [-8.692, 3.544, 0.627], [-8.692, 0.879, 0.627], [-13.038, 7.088, 3.136], [-13.038, 4.424, 3.136], [-8.692, 7.088, 3.136], [-8.692, 4.424, 3.136], [-4.346, 7.088, 3.136], [-4.346, 4.424, 3.136], [-2.173, 3.544, 4.391], [-2.173, 0.879, 4.391], [-10.865, 3.544, 4.391], [-10.865, 0.879, 4.391], [-6.519, 3.544, 4.391], [-6.519, 0.879, 4.391], [-10.901, 7.087, 6.894], [-10.846, 4.419, 6.926], [-6.483, 7.043, 6.863], [-6.507, 4.389, 6.93], [-2.189, 7.029, 6.845], [-2.152, 4.378, 6.946], [-8.661, 0.865, 8.017], [-0.074, 0.87, 8.102], [-4.344, 3.489, 8.152], [-4.323, 0.843, 8.133], [-8.68, 3.507, 8.199], [-12.989, 3.534, 8.21], [-8.799, 7.018, 10.492], [-4.202, 7.025, 10.591], [-0.029, -0.023, 10.603], [-4.382, 4.367, 10.73], [-8.714, 4.387, 10.74], [-12.869, 4.435, 10.774], [-10.905, 1.359, 11.112], [-2.039, 3.472, 11.75], [-6.513, 0.642, 11.738], [-2.19, 0.753, 12.117], [-6.778, 5.055, 12.432], [-10.668, 3.744, 12.475], [-0.919, 5.843, 13.284], [-4.297, 4.072, 13.338], [-7.434, 2.369, 13.373], [-10.666, 0.524, 13.393], [-2.812, 1.881, 14.431], [-6.133, 0.055, 14.442], [-9.327, 5.372, 14.513], [-12.63, 3.662, 14.527], [-11.811, 5.905, 14.579], [-8.606, 0.601, 14.63], [-2.08, 4.181, 14.612], [-5.338, 2.359, 14.613], [-9.902, 2.722, 15.03], [-0.097, 0.942, 15.009], [-3.348, 6.29, 15.004], [-6.636, 4.46, 15.12], [-4.054, 3.872, 16.089], [-10.599, 0.304, 16.133], [-0.806, 5.645, 16.124], [-7.364, 2.059, 16.155], [-2.05, 0.617, 16.434], [-11.866, 2.359, 16.452], [-5.299, 5.952, 16.416], [-8.615, 4.123, 16.482], [-11.164, 4.779, 16.836], [-7.905, 6.527, 16.808], [-1.382, 3.003, 16.775], [-4.638, 1.239, 16.736], [-12.75, 0.296, 18.058], [-9.513, 2.077, 18.054], [-2.965, 5.617, 18.032], [-6.22, 3.83, 18.041], [-0.441, 4.943, 18.342], [-10.225, 6.715, 18.358], [-3.705, 3.179, 18.321], [-6.974, 1.386, 18.365], [-12.236, 2.983, 18.734], [-8.969, 4.761, 18.748], [-2.454, 1.224, 18.709], [-5.694, 6.533, 18.703], [-11.472, 5.279, 20.208], [-8.199, -0.038, 20.196], [-1.68, 3.507, 20.192], [-4.953, 1.736, 20.179], [-10.177, 3.19, 20.216], [-6.908, 4.96, 20.189], [-0.389, 1.415, 20.209], [-3.657, 6.735, 20.182], [-1.185, 6.227, 20.193], [-10.952, 0.906, 20.213], [-4.432, 4.452, 20.185], [-7.705, 2.682, 20.205], [-12.214, 2.988, 21.692], [-8.974, 4.767, 21.686], [-2.45, 1.217, 21.648], [-5.716, 6.529, 21.661], [-0.451, 4.934, 22.032], [-10.221, 6.725, 22.076], [-3.702, 3.173, 22.04], [-6.958, 1.401, 22.054], [-9.485, 2.071, 22.365], [-6.229, 3.84, 22.338], [-12.738, 0.286, 22.357], [-2.993, 5.622, 22.343], [-11.162, 4.787, 23.655], [-7.903, 6.551, 23.616], [-1.39, 2.987, 23.586], [-4.646, 1.24, 23.558], [-11.822, 2.408, 23.979], [-8.575, 4.161, 23.962], [-2.098, 0.583, 23.915], [-5.35, 5.909, 23.944]]}, "structure_relaxed_in_r2scan": {"lattice_angstrom": [[0.0, 7.089, 0.0], [-13.038, 0.0, 0.0], [4.371, -0.003, 40.413]], "species": ["Pd", "Pd", "Pd", "Pd", "Pd", "Pd", "Pd", "Pd", "Si", "Si", "Si", "Si", "Pd", "Pd", "Pd", "Pd", "Pd", "Pd", "Pd", "Pd", "Cd", "Cd", "Se", "Cd", "Se", "Se", "Se", "Se", "Se", "Cd", "Cd", "Cd", "Cd", "Cd", "Cd", "Se", "Se", "Se", "Cd", "Se", "Cd", "Se", "Cd", "Se", "Cd", "Se", "Cd", "Se", "Cd", "Se", "Cd", "Se", "Cd", "Se", "Cd", "Se", "Cd", "Se", "Cd", "Se", "Cd", "Se", "Cd", "Se", "Cd", "Se", "Cd", "Se", "Cd", "Se", "Cd", "Se", "Cd", "Se", "Cd", "Se", "Cd", "Se", "Cd", "Se", "Cd", "Se", "Cd", "Se", "Cd", "Se", "Se", "Se", "Cd", "Se", "Cd", "Cd", "Cd", "Cd", "Cd", "Se", "Se", "Se", "Se", "Cd", "Se", "Se", "Cd", "Cd", "Pd", "Pd", "Pd", "Pd", "Pd", "Pd", "Pd", "Pd", "Si", "Si", "Si", "Si", "Pd", "Pd", "Pd", "Pd", "Pd", "Pd", "Pd", "Pd", "Si", "Si", "Si", "Si", "Pd", "Pd", "Pd", "Pd", "Pd", "Pd", "Pd", "Pd", "Si", "Si", "Si", "Si", "Pd", "Pd", "Pd", "Pd", "Pd", "Pd", "Pd", "Pd", "Si", "Si", "Si", "Si", "Pd", "Pd", "Pd", "Pd", "Pd", "Pd", "Pd", "Pd", "Si", "Si", "Si", "Si", "Pd", "Pd", "Pd", "Pd", "Pd", "Pd", "Pd", "Pd", "Si", "Si", "Si", "Si"], "cartesian_positions_angstrom": [[-5.23, 5.611, -16.154], [-11.703, 2.136, -16.145], [-8.451, 3.854, -16.137], [-1.911, 0.348, -16.086], [-4.501, 0.931, -15.126], [-11.0, 4.539, -15.034], [-1.219, 2.776, -15.028], [-7.754, 6.28, -15.038], [-3.202, 5.927, -14.642], [-12.968, 0.67, -14.652], [-6.475, 4.162, -14.642], [-9.696, 2.416, -14.621], [-10.468, 0.168, -14.547], [-7.206, 1.859, -14.514], [-3.946, 3.619, -14.444], [-0.656, 5.451, -14.445], [-8.56, 4.096, -13.353], [-5.284, 5.884, -13.362], [-2.142, 0.531, -13.309], [-11.844, 2.356, -13.311], [-8.503, 0.163, -12.5], [-4.605, 1.514, -12.445], [-0.009, 4.344, -12.069], [-12.892, 7.068, -11.828], [-4.344, 4.189, -11.715], [-8.74, 4.927, -11.031], [-10.69, 0.876, -10.75], [-6.563, 0.876, -10.744], [-2.207, 0.846, -10.716], [-10.899, 3.51, -10.64], [-2.024, 3.496, -10.587], [-6.629, 3.5, -10.47], [-6.514, -0.024, -8.221], [-10.824, -0.028, -8.211], [-2.172, -0.047, -8.164], [-2.156, 4.396, -8.115], [-10.944, 4.4, -8.103], [-6.49, 4.423, -7.986], [-8.739, 3.538, -6.903], [-8.677, 0.869, -6.922], [-4.311, 3.491, -6.865], [-4.339, 0.843, -6.924], [-13.059, 3.48, -6.852], [-13.022, 0.83, -6.935], [-4.346, 7.088, -4.391], [-4.346, 4.424, -4.391], [-13.038, 7.088, -4.391], [-13.038, 4.424, -4.391], [-8.692, 7.088, -4.391], [-8.692, 4.424, -4.391], [-6.519, 3.544, -3.136], [-6.519, 0.879, -3.136], [-2.173, 3.544, -3.136], [-2.173, 0.879, -3.136], [-10.865, 3.544, -3.136], [-10.865, 0.879, -3.136], [-2.173, 7.088, -0.627], [-2.173, 4.424, -0.627], [-10.865, 7.088, -0.627], [-10.865, 4.424, -0.627], [-6.519, 7.088, -0.627], [-6.519, 4.424, -0.627], [-4.346, 3.544, 0.627], [-4.346, 0.879, 0.627], [-13.038, 3.544, 0.627], [-13.038, 0.879, 0.627], [-8.692, 3.544, 0.627], [-8.692, 0.879, 0.627], [-13.038, 7.088, 3.136], [-13.038, 4.424, 3.136], [-8.692, 7.088, 3.136], [-8.692, 4.424, 3.136], [-4.346, 7.088, 3.136], [-4.346, 4.424, 3.136], [-2.173, 3.544, 4.391], [-2.173, 0.879, 4.391], [-10.865, 3.544, 4.391], [-10.865, 0.879, 4.391], [-6.519, 3.544, 4.391], [-6.519, 0.879, 4.391], [-10.904, 7.081, 6.902], [-10.843, 4.412, 6.922], [-6.479, 7.032, 6.864], [-6.505, 4.386, 6.923], [-2.188, 7.022, 6.849], [-2.151, 4.373, 6.935], [-8.656, 0.873, 7.988], [-0.073, 0.854, 8.098], [-4.339, 3.492, 8.16], [-4.323, 0.847, 8.112], [-8.679, 3.515, 8.216], [-12.99, 3.514, 8.209], [-8.793, 7.04, 10.475], [-4.181, 7.032, 10.581], [-0.022, -0.041, 10.629], [-4.364, 4.383, 10.712], [-8.72, 4.415, 10.741], [-12.85, 4.415, 10.749], [-10.904, 1.379, 11.026], [-2.012, 3.507, 11.82], [-6.5, 0.635, 11.708], [-2.166, 0.785, 12.065], [-6.759, 5.048, 12.44], [-10.654, 3.697, 12.497], [-0.949, 5.882, 13.301], [-4.294, 4.066, 13.304], [-7.432, 2.329, 13.357], [-10.703, 0.535, 13.344], [-2.804, 1.896, 14.438], [-6.094, 0.063, 14.437], [-9.352, 5.39, 14.507], [-12.615, 3.699, 14.542], [-11.842, 5.946, 14.615], [-8.621, 0.603, 14.637], [-2.078, 4.202, 14.646], [-5.349, 2.372, 14.637], [-9.901, 2.721, 15.03], [-0.108, 0.981, 15.023], [-3.365, 6.31, 15.02], [-6.648, 4.465, 15.121], [-4.058, 3.883, 16.081], [-10.598, 0.297, 16.13], [-0.81, 5.669, 16.137], [-7.376, 2.056, 16.148], [-2.059, 0.64, 16.441], [-11.864, 2.359, 16.463], [-5.311, 5.96, 16.424], [-8.625, 4.123, 16.48], [-11.172, 4.776, 16.845], [-7.905, 6.518, 16.788], [-1.376, 3.015, 16.774], [-4.648, 1.253, 16.751], [-12.732, 0.278, 18.079], [-9.516, 2.065, 18.046], [-2.962, 5.608, 18.035], [-6.198, 3.786, 18.036], [-0.461, 4.928, 18.35], [-10.243, 6.704, 18.367], [-3.703, 3.177, 18.314], [-7.008, 1.364, 18.367], [-12.232, 2.979, 18.746], [-8.967, 4.758, 18.746], [-2.45, 1.225, 18.712], [-5.701, 6.524, 18.704], [-11.462, 5.276, 20.223], [-8.178, -0.049, 20.199], [-1.658, 3.496, 20.2], [-4.942, 1.732, 20.175], [-10.171, 3.188, 20.218], [-6.891, 4.942, 20.182], [-0.372, 1.397, 20.222], [-3.651, 6.733, 20.186], [-1.19, 6.226, 20.203], [-10.94, 0.908, 20.228], [-4.42, 4.454, 20.178], [-7.709, 2.681, 20.203], [-12.221, 2.982, 21.7], [-8.97, 4.772, 21.692], [-2.449, 1.217, 21.659], [-5.714, 6.527, 21.658], [-0.491, 4.91, 22.04], [-10.223, 6.724, 22.093], [-3.723, 3.163, 22.04], [-6.981, 1.386, 22.057], [-9.483, 2.066, 22.37], [-6.212, 3.824, 22.324], [-12.717, 0.243, 22.369], [-2.997, 5.614, 22.36], [-11.171, 4.805, 23.653], [-7.898, 6.568, 23.63], [-1.389, 2.982, 23.617], [-4.657, 1.241, 23.559], [-11.832, 2.421, 23.982], [-8.581, 4.192, 23.964], [-2.107, 0.588, 23.926], [-5.346, 5.914, 23.942]]}}, {"contact_face": "(10-10)", "contact_strains_percent": [6.6, -4.3], "area_angstrom2": 92.4, "formula": "Cd42Pd64Se42Si28", "electron_barrier_eV": 0.15, "hole_barrier_eV": 1.27, "interface_energy_J_per_m2": 0.96, "k_mesh": [4, 2, 1], "largest_force_eV_per_angstrom": 0.04, "relaxation_settled": true, "thickest_mixed_layer_angstrom": 0.0, "contact_atoms": 92, "contact_atoms_over_3.6_angstrom_from_the_semiconductors": 64, "structure_from_the_learned_potential": {"lattice_angstrom": [[0.0, 7.089, 0.0], [-13.038, 0.0, 0.0], [-5.393, 1.768, 40.401]], "species": ["Pd", "Pd", "Pd", "Pd", "Pd", "Pd", "Pd", "Pd", "Si", "Si", "Si", "Si", "Pd", "Pd", "Pd", "Pd", "Pd", "Pd", "Pd", "Pd", "Cd", "Se", "Cd", "Se", "Cd", "Se", "Se", "Cd", "Se", "Cd", "Se", "Cd", "Cd", "Se", "Cd", "Se", "Cd", "Se", "Cd", "Se", "Cd", "Se", "Cd", "Se", "Cd", "Se", "Cd", "Se", "Cd", "Se", "Cd", "Se", "Cd", "Se", "Cd", "Se", "Cd", "Se", "Cd", "Se", "Cd", "Se", "Cd", "Se", "Cd", "Se", "Cd", "Se", "Cd", "Se", "Cd", "Se", "Cd", "Se", "Cd", "Se", "Cd", "Se", "Cd", "Se", "Cd", "Se", "Cd", "Se", "Cd", "Se", "Se", "Cd", "Se", "Se", "Cd", "Cd", "Cd", "Cd", "Se", "Se", "Cd", "Se", "Se", "Cd", "Se", "Cd", "Se", "Cd", "Pd", "Pd", "Pd", "Pd", "Pd", "Pd", "Pd", "Pd", "Si", "Si", "Si", "Si", "Pd", "Pd", "Pd", "Pd", "Pd", "Pd", "Pd", "Pd", "Si", "Si", "Si", "Si", "Pd", "Pd", "Pd", "Pd", "Pd", "Pd", "Pd", "Pd", "Si", "Si", "Si", "Si", "Pd", "Pd", "Pd", "Pd", "Si", "Si", "Si", "Si", "Pd", "Pd", "Pd", "Pd", "Pd", "Pd", "Pd", "Pd", "Pd", "Pd", "Pd", "Pd", "Si", "Si", "Si", "Si", "Pd", "Pd", "Pd", "Pd", "Pd", "Pd", "Pd", "Pd", "Si", "Si", "Si", "Si"], "cartesian_positions_angstrom": [[-8.79, 3.975, -16.184], [-5.546, 5.749, -16.165], [-12.049, 2.224, -16.125], [-2.284, 0.461, -16.066], [-2.982, 5.128, -15.013], [-6.256, 3.349, -15.041], [-9.486, 1.585, -15.042], [-12.757, 6.952, -14.975], [-10.768, 3.718, -14.672], [-4.301, 0.158, -14.656], [-7.547, 5.452, -14.636], [-1.013, 1.962, -14.562], [-10.002, 6.006, -14.511], [-6.799, 0.639, -14.52], [-0.23, 4.246, -14.457], [-3.575, 2.465, -14.421], [-8.725, 3.73, -13.4], [-5.42, 5.577, -13.35], [-2.151, 0.283, -13.299], [-11.877, 2.096, -13.293], [-8.739, 0.655, -12.476], [-4.166, 3.754, -12.206], [-12.734, 6.784, -12.138], [-13.019, 4.195, -11.859], [-4.545, 0.802, -11.888], [-8.716, 5.05, -11.343], [-10.826, 0.927, -10.744], [-6.527, 3.683, -10.768], [-2.083, 0.717, -10.708], [-10.751, 3.57, -10.578], [-6.76, 1.044, -10.605], [-2.097, 3.387, -10.523], [-10.851, -0.007, -8.181], [-6.465, 4.452, -8.182], [-6.564, 0.011, -8.143], [-2.184, 4.352, -8.105], [-2.194, 7.001, -8.138], [-10.885, 4.428, -8.074], [-8.642, 3.586, -6.916], [-8.72, 0.915, -6.891], [-4.381, 3.513, -6.87], [-4.357, 0.855, -6.92], [-13.034, 3.492, -6.859], [-13.052, 0.838, -6.931], [-4.346, 7.088, -4.391], [-4.346, 4.424, -4.391], [-13.038, 7.088, -4.391], [-13.038, 4.424, -4.391], [-8.692, 7.088, -4.391], [-8.692, 4.424, -4.391], [-6.519, 3.544, -3.136], [-6.519, 0.879, -3.136], [-2.173, 3.544, -3.136], [-2.173, 0.879, -3.136], [-10.865, 3.544, -3.136], [-10.865, 0.879, -3.136], [-2.173, 7.088, -0.627], [-2.173, 4.424, -0.627], [-10.865, 7.088, -0.627], [-10.865, 4.424, -0.627], [-6.519, 7.088, -0.627], [-6.519, 4.424, -0.627], [-4.346, 3.544, 0.627], [-4.346, 0.879, 0.627], [-13.038, 3.544, 0.627], [-13.038, 0.879, 0.627], [-8.692, 3.544, 0.627], [-8.692, 0.879, 0.627], [-13.038, 7.088, 3.136], [-13.038, 4.424, 3.136], [-8.692, 7.088, 3.136], [-8.692, 4.424, 3.136], [-4.346, 7.088, 3.136], [-4.346, 4.424, 3.136], [-2.173, 3.544, 4.391], [-2.173, 0.879, 4.391], [-10.865, 3.544, 4.391], [-10.865, 0.879, 4.391], [-6.519, 3.544, 4.391], [-6.519, 0.879, 4.391], [-10.811, 7.128, 6.912], [-10.882, 4.457, 6.894], [-6.547, 7.055, 6.866], [-6.522, 4.397, 6.923], [-2.166, 7.035, 6.856], [-2.178, 4.382, 6.932], [-0.017, 0.882, 8.071], [-4.36, 3.46, 8.137], [-4.353, 0.811, 8.104], [-8.633, 0.902, 8.178], [-8.728, 3.546, 8.142], [-13.015, 3.534, 8.173], [-4.264, 6.939, 10.522], [-12.918, 0.026, 10.574], [-8.909, 4.576, 10.606], [-4.225, 4.268, 10.705], [-8.697, 0.128, 10.761], [-12.978, 4.472, 10.736], [-10.88, 1.503, 11.331], [-6.687, 4.336, 11.877], [-2.143, 0.653, 11.856], [-1.845, 3.239, 12.13], [-6.338, 0.199, 12.199], [-10.892, 4.192, 12.472], [-0.973, 5.636, 13.292], [-4.301, 3.826, 13.298], [-7.557, 2.039, 13.352], [-10.867, 0.195, 13.397], [-5.713, 6.018, 14.418], [-2.378, 0.7, 14.45], [-8.94, 4.196, 14.512], [-12.147, 2.467, 14.508], [-3.158, 5.505, 14.558], [-9.688, 1.918, 14.63], [-6.443, 3.712, 14.652], [-12.912, 0.178, 14.668], [-1.866, 3.408, 14.968], [-8.396, 6.906, 15.037], [-11.628, 5.137, 15.035], [-5.128, 1.59, 15.017], [-4.429, 4.008, 16.066], [-1.156, 5.769, 16.117], [-7.689, 2.221, 16.162], [-10.927, 0.442, 16.176], [-9.672, 5.48, 16.461], [-6.421, 0.17, 16.451], [-12.95, 3.704, 16.44], [-3.164, 1.945, 16.407], [-0.63, 1.326, 16.767], [-10.378, 3.073, 16.847], [-3.86, 6.628, 16.723], [-7.118, 4.87, 16.785], [-12.04, 5.762, 18.047], [-8.761, 0.472, 18.079], [-2.28, 3.988, 18.007], [-5.523, 2.254, 18.042], [-11.301, 1.146, 18.379], [-8.032, 2.921, 18.377], [-1.536, 6.45, 18.332], [-4.76, 4.688, 18.313], [-12.588, 3.078, 18.721], [-9.294, 4.867, 18.738], [-2.812, 1.304, 18.701], [-6.028, 6.636, 18.724], [-1.6, 2.873, 20.181], [-11.357, 4.655, 20.191], [-4.849, 1.117, 20.207], [-8.086, 6.442, 20.215], [-0.305, 0.786, 20.181], [-10.064, 2.573, 20.206], [-3.56, 6.109, 20.194], [-6.799, 4.35, 20.208], [-10.566, 6.935, 20.203], [-7.3, 1.633, 20.223], [-0.819, 5.153, 20.176], [-4.069, 3.396, 20.192], [-12.571, 3.087, 21.652], [-9.281, 4.864, 21.683], [-2.81, 1.308, 21.664], [-6.05, 6.63, 21.7], [-11.309, 1.142, 22.03], [-8.006, 2.923, 22.091], [-1.54, 6.448, 22.013], [-4.779, 4.679, 22.055], [-2.269, 3.988, 22.341], [-12.04, 5.78, 22.317], [-5.523, 2.228, 22.388], [-8.773, 0.487, 22.363], [-0.596, 1.285, 23.546], [-10.374, 3.081, 23.609], [-3.874, 6.638, 23.628], [-7.106, 4.851, 23.674], [-12.923, 3.694, 23.934], [-9.668, 5.472, 23.953], [-3.16, 1.924, 23.955], [-6.412, 0.167, 23.993]]}, "structure_relaxed_in_r2scan": {"lattice_angstrom": [[0.0, 7.089, 0.0], [-13.038, 0.0, 0.0], [-5.403, 1.763, 40.409]], "species": ["Pd", "Pd", "Pd", "Pd", "Pd", "Pd", "Pd", "Pd", "Si", "Si", "Si", "Si", "Pd", "Pd", "Pd", "Pd", "Pd", "Pd", "Pd", "Pd", "Cd", "Se", "Cd", "Se", "Cd", "Se", "Se", "Cd", "Se", "Cd", "Se", "Cd", "Cd", "Se", "Cd", "Se", "Cd", "Se", "Cd", "Se", "Cd", "Se", "Cd", "Se", "Cd", "Se", "Cd", "Se", "Cd", "Se", "Cd", "Se", "Cd", "Se", "Cd", "Se", "Cd", "Se", "Cd", "Se", "Cd", "Se", "Cd", "Se", "Cd", "Se", "Cd", "Se", "Cd", "Se", "Cd", "Se", "Cd", "Se", "Cd", "Se", "Cd", "Se", "Cd", "Se", "Cd", "Se", "Cd", "Se", "Cd", "Se", "Se", "Cd", "Se", "Se", "Cd", "Cd", "Cd", "Cd", "Se", "Se", "Cd", "Se", "Se", "Cd", "Se", "Cd", "Se", "Cd", "Pd", "Pd", "Pd", "Pd", "Pd", "Pd", "Pd", "Pd", "Si", "Si", "Si", "Si", "Pd", "Pd", "Pd", "Pd", "Pd", "Pd", "Pd", "Pd", "Si", "Si", "Si", "Si", "Pd", "Pd", "Pd", "Pd", "Pd", "Pd", "Pd", "Pd", "Si", "Si", "Si", "Si", "Pd", "Pd", "Pd", "Pd", "Si", "Si", "Si", "Si", "Pd", "Pd", "Pd", "Pd", "Pd", "Pd", "Pd", "Pd", "Pd", "Pd", "Pd", "Pd", "Si", "Si", "Si", "Si", "Pd", "Pd", "Pd", "Pd", "Pd", "Pd", "Pd", "Pd", "Si", "Si", "Si", "Si"], "cartesian_positions_angstrom": [[-8.776, 3.984, -16.174], [-5.54, 5.741, -16.179], [-12.038, 2.227, -16.127], [-2.272, 0.46, -16.08], [-2.972, 5.125, -15.029], [-6.26, 3.329, -15.07], [-9.483, 1.588, -15.024], [-12.749, 6.944, -14.983], [-10.756, 3.697, -14.689], [-4.292, 0.137, -14.692], [-7.521, 5.447, -14.666], [-1.016, 1.948, -14.594], [-10.016, 5.99, -14.514], [-6.76, 0.617, -14.533], [-0.267, 4.237, -14.444], [-3.611, 2.458, -14.45], [-8.696, 3.763, -13.38], [-5.39, 5.526, -13.352], [-2.175, 0.298, -13.28], [-11.897, 2.116, -13.284], [-8.751, 0.61, -12.496], [-4.139, 3.751, -12.154], [-12.771, 6.8, -12.158], [-13.002, 4.199, -11.82], [-4.579, 0.836, -11.986], [-8.728, 5.062, -11.3], [-10.858, 0.933, -10.728], [-6.497, 3.742, -10.794], [-2.112, 0.682, -10.687], [-10.751, 3.574, -10.553], [-6.769, 1.083, -10.624], [-2.073, 3.337, -10.507], [-10.861, 0.003, -8.197], [-6.461, 4.463, -8.179], [-6.568, 0.024, -8.172], [-2.18, 4.349, -8.096], [-2.197, 6.997, -8.132], [-10.885, 4.439, -8.044], [-8.634, 3.586, -6.926], [-8.721, 0.913, -6.895], [-4.379, 3.51, -6.876], [-4.362, 0.854, -6.918], [-13.038, 3.486, -6.862], [-13.054, 0.835, -6.921], [-4.346, 7.088, -4.391], [-4.346, 4.424, -4.391], [-13.038, 7.088, -4.391], [-13.038, 4.424, -4.391], [-8.692, 7.088, -4.391], [-8.692, 4.424, -4.391], [-6.519, 3.544, -3.136], [-6.519, 0.879, -3.136], [-2.173, 3.544, -3.136], [-2.173, 0.879, -3.136], [-10.865, 3.544, -3.136], [-10.865, 0.879, -3.136], [-2.173, 7.088, -0.627], [-2.173, 4.424, -0.627], [-10.865, 7.088, -0.627], [-10.865, 4.424, -0.627], [-6.519, 7.088, -0.627], [-6.519, 4.424, -0.627], [-4.346, 3.544, 0.627], [-4.346, 0.879, 0.627], [-13.038, 3.544, 0.627], [-13.038, 0.879, 0.627], [-8.692, 3.544, 0.627], [-8.692, 0.879, 0.627], [-13.038, 7.088, 3.136], [-13.038, 4.424, 3.136], [-8.692, 7.088, 3.136], [-8.692, 4.424, 3.136], [-4.346, 7.088, 3.136], [-4.346, 4.424, 3.136], [-2.173, 3.544, 4.391], [-2.173, 0.879, 4.391], [-10.865, 3.544, 4.391], [-10.865, 0.879, 4.391], [-6.519, 3.544, 4.391], [-6.519, 0.879, 4.391], [-10.801, 7.129, 6.925], [-10.884, 4.458, 6.893], [-6.547, 7.054, 6.874], [-6.527, 4.398, 6.916], [-2.167, 7.03, 6.86], [-2.18, 4.381, 6.919], [-0.012, 0.894, 8.041], [-4.361, 3.453, 8.127], [-4.348, 0.807, 8.09], [-8.628, 0.916, 8.18], [-8.732, 3.563, 8.165], [-13.025, 3.546, 8.189], [-4.23, 6.889, 10.501], [-12.91, 0.028, 10.548], [-8.921, 4.626, 10.616], [-4.259, 4.232, 10.678], [-8.655, 0.195, 10.797], [-13.012, 4.476, 10.716], [-10.886, 1.52, 11.295], [-6.727, 4.372, 11.968], [-2.12, 0.652, 11.816], [-1.882, 3.254, 12.151], [-6.29, 0.201, 12.155], [-10.905, 4.166, 12.485], [-1.006, 5.655, 13.276], [-4.328, 3.839, 13.269], [-7.535, 1.988, 13.34], [-10.842, 0.22, 13.371], [-5.748, 6.003, 14.449], [-2.418, 0.683, 14.444], [-8.902, 4.17, 14.515], [-12.172, 2.446, 14.497], [-3.168, 5.484, 14.588], [-9.67, 1.912, 14.65], [-6.438, 3.684, 14.679], [-12.904, 0.15, 14.681], [-1.863, 3.393, 14.973], [-8.406, 6.882, 15.048], [-11.627, 5.134, 15.013], [-5.123, 1.578, 15.029], [-4.423, 3.997, 16.075], [-1.147, 5.762, 16.116], [-7.692, 2.204, 16.17], [-10.916, 0.447, 16.162], [-9.674, 5.472, 16.466], [-6.427, 0.154, 16.465], [-12.943, 3.701, 16.434], [-3.157, 1.931, 16.414], [-0.627, 1.331, 16.752], [-10.379, 3.09, 16.814], [-3.845, 6.616, 16.747], [-7.116, 4.863, 16.785], [-12.026, 5.769, 18.016], [-8.78, 0.497, 18.099], [-2.294, 4.002, 17.998], [-5.526, 2.264, 18.051], [-11.269, 1.167, 18.375], [-8.019, 2.928, 18.383], [-1.514, 6.457, 18.329], [-4.761, 4.686, 18.327], [-12.585, 3.081, 18.712], [-9.287, 4.866, 18.741], [-2.802, 1.304, 18.702], [-6.028, 6.634, 18.73], [-1.607, 2.876, 20.187], [-11.366, 4.658, 20.182], [-4.854, 1.122, 20.208], [-8.092, 6.448, 20.219], [-0.32, 0.788, 20.171], [-10.082, 2.574, 20.223], [-3.568, 6.113, 20.202], [-6.806, 4.356, 20.204], [-10.58, 6.929, 20.201], [-7.293, 1.63, 20.226], [-0.823, 5.146, 20.165], [-4.053, 3.389, 20.204], [-12.57, 3.081, 21.65], [-9.285, 4.864, 21.68], [-2.806, 1.303, 21.676], [-6.037, 6.632, 21.706], [-11.3, 1.143, 22.032], [-8.007, 2.927, 22.085], [-1.507, 6.46, 22.015], [-4.759, 4.688, 22.055], [-2.254, 3.993, 22.373], [-12.057, 5.787, 22.309], [-5.54, 2.256, 22.389], [-8.776, 0.494, 22.355], [-0.595, 1.296, 23.569], [-10.376, 3.074, 23.603], [-3.878, 6.647, 23.653], [-7.099, 4.848, 23.664], [-12.938, 3.681, 23.931], [-9.674, 5.459, 23.944], [-3.161, 1.924, 23.958], [-6.412, 0.16, 23.992]]}}], "notes_on_the_results": {"notes": ["at electron barriers under 0.16 eV the Fermi level is inside r²SCAN's own conduction band, whose electrons may hold the barrier up", "the search could add or remove atoms at the chemical potentials given, as if from a reservoir, and the interface energy includes what that gained; had the two crystals been their only source, with pure elements left over, the same cells would give 1.38 J/m², or less if those elements reacted in turn", "the calculated gap is 0.2 to 0.4 eV narrower than the measured one"]}, "run_times": ["structure search with the learned potential PET-MAD, 3 runs (175 to 176 atoms): 747 to 1,050 s each on 16 vCPUs (AMD EPYC, Intel Xeon).", "r²SCAN relaxation in our DFT code, 3 runs (175 to 176 atoms): 330 to 803 s each on 16 vCPUs (AMD EPYC, Intel Xeon).", "r²SCAN single point in our DFT code (175 atoms): 715 s on 60 vCPUs (Intel Xeon).", "r²SCAN single point in our DFT code, 2 runs (176 atoms): 180 to 218 s each on 60 vCPUs (AMD EPYC, Intel Xeon)."]}